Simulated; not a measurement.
{"formula": "Mg3RhIn", "space_group": "C2/m", "property": "orbital make-up of the electronic states", "method": {"name": "r²SCAN, with Löwdin's projections of the states", "program": "our DFT code", "known_error": "In our tests on 61 crystals, our DFT code and VASP agreed within 0.05 eV on a centre and 1 point on a share nine times in ten, but another choice of orbitals often changes a share by 10 to 60% of itself, and typically moves a centre by 0.1 eV, or by 0.3 for an early metal's d and 0.7 for a metal's p."}, "notes": ["Our DFT code projects the states on free atoms' orbitals, made orthogonal by Löwdin's method, and our own script averages over energy, so counts and shares are approximate.", "A shell's centre is the mean energy of the middle 80% of its filled states, over all its element's atoms, and its marks are the means around their 10% and 90% points. Its count includes its share of the bonds, so a formally empty shell has one too.", "Energies are from the Fermi level, and states are counted down to −12 eV, or −17 for In 5s and In 5p. A shell may have gaps between its marks, so its centre is a mean and needn't be a level. Weight in a distant band can pull a mark far out, and the centre too.", "Densities of states are of both spins, and are converged to about 5%, except beside narrow peaks and in dips. Those at the Fermi level are averaged over about 0.1 eV, so beside a steep edge they take in its tail.", "The rest of the states lies in shells that aren't named, such as most elements' outer s, or in no orbital, as between the atoms. Most metals' empty p shells aren't projected on, so their neighbours' counts and shares take in part of that weight.", "These states are calculated without spin–orbit coupling, which would split In 5p."], "structure": {"cell": {"a": 10.103, "b": 4.519, "c": 8.894, "beta": 92.54}, "sites": [["Mg", "4i", 0.0967, 0, 0.3691], ["Mg", "4i", 0.1286, 0, 0.8875], ["Mg", "4i", 0.3845, 0, 0.369], ["Rh", "4i", 0.2527, 0, 0.6227], ["In", "4i", 0.4116, 0, 0.8691]], "relaxed_in": "r²SCAN", "starting_structure": "a calculated one from the Alexandria database"}, "values": {"filled_shells": {"Rh 4d": {"electrons_per_atom": 8.9, "centre_eV": -2.02, "lower_mark_eV": -3.3, "upper_mark_eV": -0.8}, "In 5s": {"electrons_per_atom": 1.4, "centre_eV": -5.84, "lower_mark_eV": -7.9, "upper_mark_eV": -2.1}, "In 5p": {"electrons_per_atom": 3.1, "centre_eV": -2.49, "lower_mark_eV": -5.4, "upper_mark_eV": -0.4}}, "states_at_the_fermi_level_per_eV_per_atom": 0.41, "mean_states_per_eV_per_atom_in_ranges_from_the_fermi_level": {"−1.5 to 0 eV": 0.63, "−0.3 to 0 eV": 0.46, "0 to 0.3 eV": 0.39, "0 to 1.5 eV": 0.3}, "shares_at_the_fermi_level_percent": {"In 5p": 35, "Rh 4d": 26, "In 5s": 2, "the rest": 37}, "states_at_the_fermi_level_per_eV_per_atom_of_its_element": {"Rh 4d": 0.54, "In 5s": 0.049, "In 5p": 0.73}}, "ground_state": {"method": "r²SCAN", "program": "our DFT code", "energy_above_hull_meV_per_atom": 89, "magnetic_order": "none"}, "notes_on_the_results": {"notes": ["Within 1.5 eV of the Fermi level the density of states, per eV and atom and averaged over about 0.1 eV, is highest (0.88) at −1.10 eV. Within 1.5 eV of the Fermi level it is lowest (0.22) at +0.75 eV.", "The remaining notes are on the crystal's structure and ground state.", "The crystal lies 89 meV per atom above another structure of this formula, one built by analogy with a form of Mg₃RhSn, in space group Cmcm."]}, "run_times": {"this_property": ["Our DFT code, r²SCAN single point with density of states (10 atoms, 324 k-points, 2,048-point k-mesh for the density of states): 50 s on 16 vCPUs (Intel Xeon)."]}}